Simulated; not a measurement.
{"material": "A free film of monoclinic (P2₁/c) HfO2 with (101) faces, 8 layers of cations thick, at its crystal's own lattice, bare", "series": ["A free film of HfO2, about 1.5 nm thick, at its crystal's own lattice, bare. What changes is the phase and its face.", "A free film of HfO2 with faces that come from the fluorite cube's {110}, 8 layers of cations thick, at its crystal's own lattice, bare. What changes is the phase and its face.", "A free film of a compound in the phase monoclinic (P2₁/c) with (101) faces, 8 layers of cations thick, at its crystal's own lattice, bare. What changes is the compound.", "A free film of monoclinic (P2₁/c) HfO2 with (101) faces, at its crystal's own lattice, bare. What changes is the thickness.", "A free film of monoclinic (P2₁/c) HfO2 with (101) faces, 8 layers of cations thick, at its crystal's own lattice, with both faces ended alike. What changes is the ending."], "method": "Plane-wave PAW DFT in VASP 6.6.1, with static nuclei and a 600 eV cutoff, on a neutral periodic film of Hf16O32 with 14 Å of vacuum and a dipole correction. It was cut from the crystal's r²SCAN+rVV10 structure (indexed on a cell of 5.087, 5.183 and 5.249 Å at 90.0°, 99.3° and 90.0°), with a face of 5.183 × 7.878 Å at 90.0°. Energies are on a 2×1 k-mesh that is shifted off Γ. Levels are on a 2×2 one with Γ, which can miss a band's edge, and so are HSE06's energies, as differences from r²SCAN+rVV10's. One-shot HSE06 is HSE06's energy and levels on r²SCAN+rVV10's orbitals, without self-consistency. There is no vibrational energy, substrate or electrode. The learned potential PET-MAD, with an electrostatic term of ours, relaxed 673 arrangements of a face on 3 cuts of the crystal, with the inside held, and then 27 whole films. It also relaxed 6 starts made from the forms that like films take at another thickness or strain, in a smaller cell or in a like compound. With steps from PET-MAD, r²SCAN+rVV10 relaxed 1 structure. No larger cell was searched, and no other phase unless this film or a like one fell into it. Every atom was free, with no symmetry. The other functionals' values are single points on that structure and on its crystal's. Quantum ESPRESSO's are from its version 7.5, on PseudoDojo's norm-conserving files at 90 Ry. By our own marks, a film keeps its phase if at most a twentieth of its middle layers' bonds break, as few are new, and as vectors they lie within 0.42 Å of the crystal's on average. A bond that moves by over 1.2 Å counts as broken.", "known_errors": ["r²SCAN+rVV10's bare surface energies, as means over Wulff shapes, against 17 measured on oxides, nearly all by calorimetry on powders: 28% off on average (our mark is 25%), and 7 are too large in size; the changes between them are 79% off (mark 50%), and 37 of 49 go the right way. This missed our marks. The measurements disagree too: monoclinic ZrO2 has 3.45 J/m² by its heat of solution (Radha et al., 2009), and 1.93 by that of adsorbing water (Drazin and Castro, 2015).", "r²SCAN+rVV10's shifts of the outer atoms, against 18 from diffraction on TiO2, Al2O3, MgO and ZnO: 64% off on average (our mark is 40%), and 12 are too large in size; 16 of 18 have the right sign. This missed our marks.", "The crystals' ionisation energies in HSE06, one-shot or self-consistent, against 9 from photoemission on oxides and GaN: 7% off on average (our mark is 10%), and 3 are too large in size; the changes between them are 71% off (mark 50%), and 24 of 27 go the right way. This missed our marks.", "A search with twice the effort, from another seed, found a lower form, by over 0.02 J/m², in 0 of 40 bare films that keep their phase. The largest gain was 0.00 J/m², or 0% of their mean surface energy.", "The records give the forms so found, but a film with no such start may have missed as much.", "In PBEsol, Quantum ESPRESSO's energies for each area differ from VASP's by 1.1% on average, in 82 of our bare films.", "On average over the 348 of our bare HfO2 films that had both, one-shot HSE06 differs from self-consistent HSE06 by 0.3% in the energy for each area, +0.05 eV (+0.6%) in the ionisation energy and +0.13 eV (+2.5%) in the gap.", "Another code, our DFT code, with its own PAW files, puts the polar, antipolar and tetragonal crystals' r²SCAN+rVV10 energies over the monoclinic's within 2.1 meV per cation of VASP's, and within 3.5%."], "thickness_at_the_crystal's_density_nm": 1.34, "r²SCAN+rVV10_phase": "Of the 84 bonds that its middle has as cut, it has broken 2, and it has made 0 new. As vectors they lie 0.20 Å from the crystal's. The coordination there is 6.7. So it keeps its phase.", "energies": {"about": "The film's energy over that of its crystal, for the area of its two faces, so it's their mean.", "surface_energy_J_per_m2": {"r²SCAN+rVV10": 2.123, "r²SCAN": 1.869, "PBEsol": 1.762, "LDA": 2.01, "one-shot HSE06": 1.707, "HSE06": 1.701, "PBEsol in Quantum ESPRESSO": 1.743, "spread_as_percent_of_the_main_value": 20}, "the_compound's_usual_phase": "monoclinic (P2₁/c)", "the_film's_energy_over_that_phase's_crystal_meV_per_cation": {"r²SCAN+rVV10": 676.3, "r²SCAN": 595.3, "PBEsol": 561.3, "LDA": 640.4, "one-shot HSE06": 543.7, "HSE06": 541.7}}, "r²SCAN+rVV10_stress": {"about": "The film's stress beyond its crystal's, as the mean of its two faces. It's positive where a face would shrink, and x is along the cell's first axis.", "surface_stress_N_per_m": {"xx": 1.57, "yy": -0.34, "xy": 0.02}}, "levels_eV": {"the_top's_vacuum_over_the_bottom's": {"r²SCAN+rVV10": -0.01, "r²SCAN": -0.01, "PBEsol": -0.01, "LDA": -0.01, "HSE06": -0.01}, "about_the_edges": "Against the vacuum beside each face. The film's own edges are its last filled and first empty levels, wherever in the film they lie. The crystal's edges are those of the bulk, placed by the mean potential at the middle layers' cations, so they leave out surface states and confinement.", "the_film's_own_edges": {"r²SCAN+rVV10": {"top": {"ionisation_energy": 6.41, "electron_affinity": 1.76}, "bottom": {"ionisation_energy": 6.42, "electron_affinity": 1.77}, "gap": 4.65}, "one-shot HSE06": {"top": {"ionisation_energy": 7.14, "electron_affinity": 1.53}, "bottom": {"ionisation_energy": 7.15, "electron_affinity": 1.53}, "gap": 5.62}, "HSE06": {"top": {"ionisation_energy": 7.07, "electron_affinity": 1.58}, "bottom": {"ionisation_energy": 7.08, "electron_affinity": 1.59}, "gap": 5.5}}, "the_crystal's_edges": {"r²SCAN+rVV10": {"top": {"ionisation_energy": 6.31, "electron_affinity": 1.75}, "bottom": {"ionisation_energy": 6.31, "electron_affinity": 1.76}, "gap": 4.55}, "one-shot HSE06": {"top": {"ionisation_energy": 7.04, "electron_affinity": 1.29}, "bottom": {"ionisation_energy": 7.05, "electron_affinity": 1.3}, "gap": 5.76}, "HSE06": {"top": {"ionisation_energy": 6.97, "electron_affinity": 1.31}, "bottom": {"ionisation_energy": 6.98, "electron_affinity": 1.32}, "gap": 5.66}}}, "r²SCAN+rVV10_structure": {"about": "Coordinations are Hoppe's effective ones, with their weighted bond lengths. An anion's charge is Bader's, with its hydrogens'. A face's anions are those down to 1.2 Å under its outer layer of cations.", "space_group_within_0.05_A": "P2_1", "its_cut_leaves_two_like_faces": true, "the_crystal": {"coordination": 6.8, "bond_A": 2.125, "bader_charge_e": 2.65, "anions": ["4 O on 3 cations at 2.08 Å, -1.30 e", "4 O on 4 cations at 2.19 Å, -1.35 e"]}, "layers_of_cations_from_the_top": {"coordination": [4.8, 5.9, 6.7, 6.6, 6.6, 6.7, 5.9, 4.8], "bond_A": [2.021, 2.105, 2.122, 2.124, 2.124, 2.122, 2.106, 2.022], "bader_charge_e": [2.55, 2.64, 2.65, 2.65, 2.65, 2.65, 2.64, 2.55]}, "spacings_between_them_A": [1.214, 1.975, 1.607, 1.73, 1.607, 1.974, 1.214], "their_changes_from_the_crystal's_percent": [-27.4, 18.1, -3.9, 3.4, -3.9, 18.1, -27.4], "each_face's_anions_and_any_foreign_ones_inside": {"top": ["2 O on 2 cations at 1.98 Å, -1.26 e", "3 O on 3 cations at 2.11 Å, -1.32 e", "1 O on 4 cations at 2.18 Å, -1.36 e"], "bottom": ["2 O on 2 cations at 1.98 Å, -1.26 e", "3 O on 3 cations at 2.11 Å, -1.32 e", "1 O on 4 cations at 2.18 Å, -1.36 e"]}, "cell_A": [[5.183, 0.0, 0.0], [0.0, 7.878, 0.0], [0.0, 0.0, 26.6]], "fractional_positions": {"O": "0.7947 0.2348 0.7373; 0.2789 0.5983 0.7292; 0.2211 0.0088 0.7227; 0.7664 0.6313 0.7109; 0.2647 0.3400 0.6687; 0.7069 0.9590 0.6681; 0.7555 0.3702 0.6481; 0.3156 0.7618 0.6458; 0.2361 0.0842 0.6067; 0.8230 0.7045 0.6054; 0.1836 0.4929 0.5860; 0.7407 0.1119 0.5809; 0.6775 0.4446 0.5417; 0.2620 0.8288 0.5408; 0.3169 0.2344 0.5217; 0.7483 0.8486 0.5216; 0.2482 0.5705 0.4784; 0.8171 0.1849 0.4783; 0.7617 0.5902 0.4591; 0.1772 0.9744 0.4583; 0.2408 0.3072 0.4190; 0.6835 0.9260 0.4140; 0.3223 0.7148 0.3946; 0.7359 0.3349 0.3932; 0.8149 0.6572 0.3542; 0.2552 0.0491 0.3519; 0.2060 0.4599 0.3318; 0.7642 0.0790 0.3313; 0.2657 0.7877 0.2890; 0.7203 0.4103 0.2772; 0.7779 0.8210 0.2709; 0.2944 0.1843 0.2627", "Hf": "0.5638 0.4133 0.7141; 0.4622 0.8193 0.7115; 0.9877 0.1329 0.6776; 0.0460 0.5739 0.6567; 0.5507 0.8891 0.5935; 0.4595 0.3070 0.5923; 0.9593 0.6195 0.5342; 0.0403 0.0565 0.5308; 0.5401 0.3626 0.4692; 0.4594 0.7996 0.4657; 0.9591 0.1121 0.4077; 0.0505 0.5300 0.4064; 0.5454 0.8453 0.3432; 0.4874 0.2862 0.3225; 0.9613 0.5998 0.2885; 0.0634 0.0059 0.2859"}}, "run_times": ["a search of the faces with the learned potential PET-MAD, 3 runs (48 atoms): 227 to 413 s each on 16 vCPUs (AMD EPYC, Intel Xeon).", "relaxations with the learned potential PET-MAD, 2 runs (48 atoms): 30 to 59 s each on 8 vCPUs (AMD EPYC, Intel Xeon).", "a film's PBEsol single point in Quantum ESPRESSO (48 atoms): 507 s on 16 vCPUs (AMD EPYC).", "a crystal's PBEsol single point in Quantum ESPRESSO (12 atoms): 43 s on 8 vCPUs (Intel Xeon)."]}